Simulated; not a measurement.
{"formula": "La4MgZn5", "space_group": "P4/mmm", "property": "Bader charges", "method": {"name": "r²SCAN, with Bader's analysis of the density", "program": "our DFT code", "known_error": "In our tests on over 100 crystals, our DFT code's and VASP's mean charges of an element differed by 0.01 e in the median, and by about 0.3 e at most, in perchlorates, where our DFT code's match a calculation with all the electrons."}, "notes": ["Sites are numbered by element in the order of the structure's list, and are given only where an element's atoms differ by 0.05 e or more.", "A Bader charge is not an oxidation state: in a salt it's usually smaller, and in an alloy it also counts how the atoms share the space.", "Our own script averages the atoms' charges, and gives any maximum of the density on a bond between two like atoms of a non-metal or metalloid to those atoms.", "Electrons between the atoms, as in an electride, count as an atom's unless the density has a maximum there."], "caution": "The crystal's structure or ground state is in some doubt; see the notes after the results.", "structure": {"cell": {"a": 3.67, "c": 18.385}, "sites": [["La", "2g", 0, 0, 0.1888], ["La", "2g", 0, 0, 0.395], ["Mg", "1a", 0, 0, 0], ["Zn", "1d", 0.5, 0.5, 0.5], ["Zn", "2h", 0.5, 0.5, 0.078], ["Zn", "2h", 0.5, 0.5, 0.2924]], "relaxed_in": "r²SCAN", "starting_structure": "a calculated one from the Alexandria database"}, "values": {"mean_charges_e": {"La": 1.1, "Mg": 1.39, "Zn": -1.16}, "charges_of_unlike_sites_e": {"Zn1": -1.08, "Zn2": -1.24, "Zn3": -1.11}, "mean_basin_volumes_Å3": {"La": 25.5, "Mg": 8.5, "Zn": 27.5}}, "ground_state": {"method": "r²SCAN", "program": "our DFT code", "energy_above_hull_meV_per_atom": 71, "magnetic_order": "ferrimagnetic", "kind_of_order_is_decided_in_this_method": false}, "notes_on_the_results": {"notes": ["The remaining notes are on the crystal's structure and ground state.", "The magnetic order is undecided, since the lowest states are too close to rank with confidence. DFT often gives a metal weak moments that the real one lacks, so this one's may not be real."]}, "run_times": {"this_property": ["Our DFT code, r²SCAN single point with Bader charges (10 atoms, 392 k-points, spin-polarised): 37 s on 16 vCPUs (AMD EPYC)."]}}